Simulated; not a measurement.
{"series": "Hf0.5Zr0.5O2 with 2n Gd on cation sites, n Si on cation sites and n anion vacancies, in a cell of 32 formula units, stress-free", "what_changes": "the number n", "about": "These values are gathered from the members' own records, and the series may have further members that aren't given here. A pair of members is compared in the methods that have both. The methods disagree on it if two put it in opposite orders, each by more than any stated margin, and it's otherwise too close to tell if one is within that margin. Signs are counted likewise. A percentage is null where the mean size is within the margin. Agreement between methods doesn't show that they're right.", "quantities": [{"quantity": "the monoclinic (P2₁/c) phase's energy over the polar phase's, in meV per formula unit", "methods_and_checks": ["DFT, from structures that the learned potential PET-MAD proposed. Each semilocal functional has its own relaxations, and any other method is a single point on those of r²SCAN+rVV10. The nearest checks against measurements follow, for r²SCAN+rVV10. The tetragonal phase's energy over the monoclinic's at 0 K, against the heats of that change in hot HfO2 and ZrO2: 28% too high on 2 values (mark 30%); the change is 98% off. This missed our marks. Whether the dopants with which one lab found a high remanent polarisation (Y, La, Sr, Ba, Nd, Sm and Er) favour polar over monoclinic HfO2, at 6.25%, more than those with a low one (Al, Ga, In, Mg, Co and Ni): 42 of 42 pairs go the right way. This met our marks. The order within either group wasn't tested. Which way HfO2's phases move with more Y, Sr, Ba, Mg or Ce, against experiment: 5 of 6 go the right way. This met our marks. The wrong one is Mg's."], "members": [{"member": "n = 0 (Hf16Zr16O64)", "r²SCAN+rVV10": -38.9, "r²SCAN": -55.7, "PBEsol": -56.4, "LDA": -44.2, "HSE06": -65.6}, {"member": "n = 1 (Zr15Hf14Gd2SiO63)", "r²SCAN+rVV10": -22.2, "r²SCAN": -40.6, "PBEsol": -42.0, "LDA": -27.9, "HSE06": -54.5}, {"member": "n = 2 (Hf13Zr13Gd4Si2O62)", "note": "Its own record lists a doubt. Of two searches for the stress-free polar phase, before any neutral vacancy was added, the less distorted cell was kept, which lay 20% of the way to another phase or variant. The other, at 33%, was 4 meV per formula unit lower in r²SCAN+rVV10.", "r²SCAN": -15.8, "PBEsol": -17.8, "LDA": -2.2, "HSE06": -27.6}]}, {"quantity": "the tetragonal (P4₂/nmc) phase's energy over the polar phase's, in meV per formula unit", "methods_and_checks": ["DFT, from structures that the learned potential PET-MAD proposed. Each semilocal functional has its own relaxations, and any other method is a single point on those of r²SCAN+rVV10. The nearest checks against measurements follow, for r²SCAN+rVV10. The tetragonal phase's energy over the monoclinic's at 0 K, against the heats of that change in hot HfO2 and ZrO2: 28% too high on 2 values (mark 30%); the change is 98% off. This missed our marks. Whether the dopants with which one lab found a high remanent polarisation (Y, La, Sr, Ba, Nd, Sm and Er) favour polar over monoclinic HfO2, at 6.25%, more than those with a low one (Al, Ga, In, Mg, Co and Ni): 42 of 42 pairs go the right way. This met our marks. The order within either group wasn't tested. Which way HfO2's phases move with more Y, Sr, Ba, Mg or Ce, against experiment: 5 of 6 go the right way. This met our marks. The wrong one is Mg's."], "members": [{"member": "n = 0 (Hf16Zr16O64)", "r²SCAN+rVV10": 53.9, "r²SCAN": 56.4, "PBEsol": 50.5, "LDA": 39.2, "HSE06": 54.2}, {"member": "n = 1 (Zr15Hf14Gd2SiO63)", "note": "Its own record lists a doubt. Of the Hf and Zr that could have eight bonds in the tetragonal cell, fewer keep them in r²SCAN (51%) than in r²SCAN+rVV10 (83%). So that cell has distorted there, and part of the difference between the functionals is one of structure.", "r²SCAN+rVV10": -17.7, "PBEsol": -17.6, "LDA": -31.8, "HSE06": -14.4}, {"member": "n = 2 (Hf13Zr13Gd4Si2O62)", "note": "Its own record lists a doubt. Of two searches for the stress-free polar phase, before any neutral vacancy was added, the less distorted cell was kept, which lay 20% of the way to another phase or variant. The other, at 33%, was 4 meV per formula unit lower in r²SCAN+rVV10. The cell that is listed as tetragonal is so only on average. It has distorted with the cell's own period, and only 51% of the Hf and Zr that could have eight bonds keep them. An undistorted tetragonal phase would lie higher.", "r²SCAN": -54.1, "PBEsol": -55.0, "LDA": -68.7, "HSE06": -54.5}]}, {"quantity": "the polar phase's gap, in eV", "methods_and_checks": ["DFT, from structures that the learned potential PET-MAD proposed. Each semilocal functional has its own relaxations, and any other method is a single point on those of r²SCAN+rVV10. The gap counts a defect's level. The nearest checks against measurements follow. The HSE06 gap, against a film of Hf0.5Zr0.5O2: 6% too high on 1 value (mark 10%). This met our marks."], "members": [{"member": "n = 0 (Hf16Zr16O64)", "r²SCAN+rVV10": 4.58, "r²SCAN": 4.58, "PBEsol": 4.03, "LDA": 4.05, "HSE06": 5.72}, {"member": "n = 1 (Zr15Hf14Gd2SiO63)", "r²SCAN+rVV10": 4.14, "r²SCAN": 4.18, "PBEsol": 3.67, "LDA": 3.67, "HSE06": 5.25}, {"member": "n = 2 (Hf13Zr13Gd4Si2O62)", "note": "Its own record lists a doubt. Of two searches for the stress-free polar phase, before any neutral vacancy was added, the less distorted cell was kept, which lay 20% of the way to another phase or variant. The other, at 33%, was 4 meV per formula unit lower in r²SCAN+rVV10.", "r²SCAN+rVV10": 4.35, "r²SCAN": 4.35, "PBEsol": 3.85, "LDA": 3.86, "HSE06": 5.47}], "agreement": {"margin": 0.03, "all methods": {"on_each_member's_sign": {"agree": 3, "disagree": 0}, "on_each_pair's_order": {"agree": 3, "disagree": 0}}, "r²SCAN against r²SCAN+rVV10": {"on_each_member's_sign": {"agree": 3, "disagree": 0}, "on_each_pair's_order": {"agree": 3, "disagree": 0}, "mean_difference": 0.0133, "mean_absolute_difference_as_percent_of_the_mean_size": 0.3, "mean_absolute_difference_in_changes_between_members_as_percent_of_their_mean_size": 9.1}, "PBEsol against r²SCAN+rVV10": {"on_each_member's_sign": {"agree": 3, "disagree": 0}, "on_each_pair's_order": {"agree": 3, "disagree": 0}, "mean_difference": -0.507, "mean_absolute_difference_as_percent_of_the_mean_size": 11.6, "mean_absolute_difference_in_changes_between_members_as_percent_of_their_mean_size": 18.2}, "LDA against r²SCAN+rVV10": {"on_each_member's_sign": {"agree": 3, "disagree": 0}, "on_each_pair's_order": {"agree": 3, "disagree": 0}, "mean_difference": -0.497, "mean_absolute_difference_as_percent_of_the_mean_size": 11.4, "mean_absolute_difference_in_changes_between_members_as_percent_of_their_mean_size": 13.6}, "HSE06 against r²SCAN+rVV10": {"on_each_member's_sign": {"agree": 3, "disagree": 0}, "on_each_pair's_order": {"agree": 3, "disagree": 0}, "mean_difference": 1.12, "mean_absolute_difference_as_percent_of_the_mean_size": 25.8, "mean_absolute_difference_in_changes_between_members_as_percent_of_their_mean_size": 6.8}}}, {"quantity": "the barrier to uniform reversal by the tetragonal structure, in meV per formula unit", "methods_and_checks": ["DFT, from structures that the learned potential PET-MAD proposed. Each semilocal functional has its own relaxations, and any other method is a single point on those of r²SCAN+rVV10. A barrier is its top over the starting state, so it leaves out the larger climb from any lower structure on the way. Barriers have no measured values. The nearest checks against measurements follow, for r²SCAN+rVV10. The steepest slope of a uniform reversal's energy against its polarisation, on the route where it's least, against the coercive fields along c of (111) HfO2 films with Ce, Y or Zr: 7.7 times as large on 5 values (mark 50%). This missed our marks. Films switch by nuclei and moving walls."], "members": [{"member": "n = 0 (Hf16Zr16O64)", "r²SCAN+rVV10": 62.2, "r²SCAN": 61.1, "PBEsol": 59.2, "LDA": 56.9, "HSE06": 59.4}, {"member": "n = 1 (Zr15Hf14Gd2SiO63)", "r²SCAN+rVV10": 45.8, "r²SCAN": 44.7, "PBEsol": 42.1, "LDA": 39.4, "HSE06": 44.5}, {"member": "n = 2 (Hf13Zr13Gd4Si2O62)", "note": "No value, as the reversed state relaxed to a structure nearer to the tetragonal phase."}], "agreement": {"margin": 2.0, "all methods": {"on_each_member's_sign": {"agree": 2, "disagree": 0}, "on_each_pair's_order": {"agree": 1, "disagree": 0}}, "r²SCAN against r²SCAN+rVV10": {"on_each_member's_sign": {"agree": 2, "disagree": 0}, "on_each_pair's_order": {"agree": 1, "disagree": 0}, "mean_difference": -1.1, "mean_absolute_difference_as_percent_of_the_mean_size": 2.0, "mean_absolute_difference_in_changes_between_members_as_percent_of_their_mean_size": 0.0}, "PBEsol against r²SCAN+rVV10": {"on_each_member's_sign": {"agree": 2, "disagree": 0}, "on_each_pair's_order": {"agree": 1, "disagree": 0}, "mean_difference": -3.35, "mean_absolute_difference_as_percent_of_the_mean_size": 6.2, "mean_absolute_difference_in_changes_between_members_as_percent_of_their_mean_size": 4.3}, "LDA against r²SCAN+rVV10": {"on_each_member's_sign": {"agree": 2, "disagree": 0}, "on_each_pair's_order": {"agree": 1, "disagree": 0}, "mean_difference": -5.85, "mean_absolute_difference_as_percent_of_the_mean_size": 10.8, "mean_absolute_difference_in_changes_between_members_as_percent_of_their_mean_size": 6.7}, "HSE06 against r²SCAN+rVV10": {"on_each_member's_sign": {"agree": 2, "disagree": 0}, "on_each_pair's_order": {"agree": 1, "disagree": 0}, "mean_difference": -2.05, "mean_absolute_difference_as_percent_of_the_mean_size": 3.8, "mean_absolute_difference_in_changes_between_members_as_percent_of_their_mean_size": 9.1}}}, {"quantity": "the barrier to uniform reversal across the cation planes, in meV per formula unit", "methods_and_checks": ["DFT, from structures that the learned potential PET-MAD proposed. Each semilocal functional has its own relaxations, and any other method is a single point on those of r²SCAN+rVV10. A barrier is its top over the starting state, so it leaves out the larger climb from any lower structure on the way. Barriers have no measured values. The nearest checks against measurements follow, for r²SCAN+rVV10. The steepest slope of a uniform reversal's energy against its polarisation, on the route where it's least, against the coercive fields along c of (111) HfO2 films with Ce, Y or Zr: 7.7 times as large on 5 values (mark 50%). This missed our marks. Films switch by nuclei and moving walls."], "members": [{"member": "n = 0 (Hf16Zr16O64)", "r²SCAN+rVV10": 148.2, "r²SCAN": 161.8, "PBEsol": 152.4, "LDA": 148.3, "HSE06": 181.5}, {"member": "n = 1 (Zr15Hf14Gd2SiO63)", "r²SCAN+rVV10": 135.6, "r²SCAN": 147.5, "PBEsol": 133.3, "LDA": 129.6, "HSE06": 163.9}, {"member": "n = 2 (Hf13Zr13Gd4Si2O62)", "note": "Its own record lists a doubt. Of two searches for the stress-free polar phase, before any neutral vacancy was added, the less distorted cell was kept, which lay 20% of the way to another phase or variant. The other, at 33%, was 4 meV per formula unit lower in r²SCAN+rVV10.", "r²SCAN+rVV10": 171.7, "r²SCAN": 178.1, "PBEsol": 168.0, "LDA": 169.8, "HSE06": 192.6}], "agreement": {"margin": 2.0, "all methods": {"on_each_member's_sign": {"agree": 3, "disagree": 0}, "on_each_pair's_order": {"agree": 3, "disagree": 0}}, "r²SCAN against r²SCAN+rVV10": {"on_each_member's_sign": {"agree": 3, "disagree": 0}, "on_each_pair's_order": {"agree": 3, "disagree": 0}, "mean_difference": 10.6, "mean_absolute_difference_as_percent_of_the_mean_size": 7.0, "mean_absolute_difference_in_changes_between_members_as_percent_of_their_mean_size": 19.9}, "PBEsol against r²SCAN+rVV10": {"on_each_member's_sign": {"agree": 3, "disagree": 0}, "on_each_pair's_order": {"agree": 3, "disagree": 0}, "mean_difference": -0.6, "mean_absolute_difference_as_percent_of_the_mean_size": 2.2, "mean_absolute_difference_in_changes_between_members_as_percent_of_their_mean_size": 21.9}, "LDA against r²SCAN+rVV10": {"on_each_member's_sign": {"agree": 3, "disagree": 0}, "on_each_pair's_order": {"agree": 3, "disagree": 0}, "mean_difference": -2.6, "mean_absolute_difference_as_percent_of_the_mean_size": 1.8, "mean_absolute_difference_in_changes_between_members_as_percent_of_their_mean_size": 16.9}, "HSE06 against r²SCAN+rVV10": {"on_each_member's_sign": {"agree": 3, "disagree": 0}, "on_each_pair's_order": {"agree": 3, "disagree": 0}, "mean_difference": 27.5, "mean_absolute_difference_as_percent_of_the_mean_size": 18.1, "mean_absolute_difference_in_changes_between_members_as_percent_of_their_mean_size": 34.3}}}, {"quantity": "the barrier on the lowest free path found, in meV per formula unit", "methods_and_checks": ["DFT, from structures that the learned potential PET-MAD proposed. Each semilocal functional has its own relaxations, and any other method is a single point on those of r²SCAN+rVV10. A barrier is its top over the starting state, so it leaves out the larger climb from any lower structure on the way. On a free path the rows of atoms needn't reverse in step, so its barrier depends on the cell's size. The main method is r²SCAN+rVV10. The other methods have only the saddle that is highest in the main one. Barriers have no measured values. The nearest checks against measurements follow, for r²SCAN+rVV10. The steepest slope of a uniform reversal's energy against its polarisation, on the route where it's least, against the coercive fields along c of (111) HfO2 films with Ce, Y or Zr: 7.7 times as large on 5 values (mark 50%). This missed our marks. Films switch by nuclei and moving walls."], "members": [{"member": "n = 0 (Hf16Zr16O64)", "r²SCAN+rVV10": 56.8, "r²SCAN": 61.4, "PBEsol": 56.3, "LDA": 55.9}, {"member": "n = 1 (Zr15Hf14Gd2SiO63)", "note": "The free path began as the route with the layers changing roles. Its own record lists a doubt. On the route with the layers changing roles, in r²SCAN+rVV10, r²SCAN and PBEsol, an atom ends on another site than its own, as when it fills a vacancy. That hop is part of the route's energies and of the charge that it moves.", "r²SCAN+rVV10": 26.4, "r²SCAN": 22.9, "PBEsol": 22.7, "LDA": 22.8, "HSE06": 22.5}, {"member": "n = 2 (Hf13Zr13Gd4Si2O62)", "note": "Not every route had a reversed state to search towards. Its own record lists a doubt. Of two searches for the stress-free polar phase, before any neutral vacancy was added, the less distorted cell was kept, which lay 20% of the way to another phase or variant. The other, at 33%, was 4 meV per formula unit lower in r²SCAN+rVV10.", "r²SCAN+rVV10": 84.5, "r²SCAN": 82.9, "PBEsol": 79.3, "LDA": 82.3, "HSE06": 84.5}]}, {"quantity": "the polarisation that reverses by the tetragonal structure, in μC/cm²", "methods_and_checks": ["DFT, from structures that the learned potential PET-MAD proposed. Each semilocal functional has its own relaxations, and any other method is a single point on those of r²SCAN+rVV10. The nearest checks against measurements follow, for r²SCAN+rVV10. The polarisation by the tetragonal route, against spontaneous ones inferred from Y-doped HfO2 films: 12% off on 3 values (mark 20%). This met our marks. That polarisation, against √3 times the remanent one of (111) HfO2 films with Ce, Y or Zr: 2.1 times as large on 5 values (mark 20%); the changes are 46% off; 2 of 2 go the right way. This missed our marks. A remanent value counts only the part of a film that is polar and switches."], "members": [{"member": "n = 0 (Hf16Zr16O64)", "r²SCAN+rVV10": 53.8, "r²SCAN": 52.0, "PBEsol": 54.5, "LDA": 56.7}, {"member": "n = 1 (Zr15Hf14Gd2SiO63)", "r²SCAN+rVV10": 43.3, "r²SCAN": 42.0, "PBEsol": 44.5, "LDA": 45.8}, {"member": "n = 2 (Hf13Zr13Gd4Si2O62)", "note": "No value, as the reversed state relaxed to a structure nearer to the tetragonal phase."}], "agreement": {"margin": 0.3, "all methods": {"on_each_member's_sign": {"agree": 2, "disagree": 0}, "on_each_pair's_order": {"agree": 1, "disagree": 0}}, "r²SCAN against r²SCAN+rVV10": {"on_each_member's_sign": {"agree": 2, "disagree": 0}, "on_each_pair's_order": {"agree": 1, "disagree": 0}, "mean_difference": -1.55, "mean_absolute_difference_as_percent_of_the_mean_size": 3.2, "mean_absolute_difference_in_changes_between_members_as_percent_of_their_mean_size": 4.8}, "PBEsol against r²SCAN+rVV10": {"on_each_member's_sign": {"agree": 2, "disagree": 0}, "on_each_pair's_order": {"agree": 1, "disagree": 0}, "mean_difference": 0.95, "mean_absolute_difference_as_percent_of_the_mean_size": 2.0, "mean_absolute_difference_in_changes_between_members_as_percent_of_their_mean_size": 4.8}, "LDA against r²SCAN+rVV10": {"on_each_member's_sign": {"agree": 2, "disagree": 0}, "on_each_pair's_order": {"agree": 1, "disagree": 0}, "mean_difference": 2.7, "mean_absolute_difference_as_percent_of_the_mean_size": 5.6, "mean_absolute_difference_in_changes_between_members_as_percent_of_their_mean_size": 3.8}}}, {"quantity": "the polarisation that reverses across the cation planes, in μC/cm²", "methods_and_checks": ["DFT, from structures that the learned potential PET-MAD proposed. Each semilocal functional has its own relaxations, and any other method is a single point on those of r²SCAN+rVV10. The nearest checks against measurements follow, for r²SCAN+rVV10. The polarisation by the tetragonal route, against spontaneous ones inferred from Y-doped HfO2 films: 12% off on 3 values (mark 20%). This met our marks. That polarisation, against √3 times the remanent one of (111) HfO2 films with Ce, Y or Zr: 2.1 times as large on 5 values (mark 20%); the changes are 46% off; 2 of 2 go the right way. This missed our marks. A remanent value counts only the part of a film that is polar and switches."], "members": [{"member": "n = 0 (Hf16Zr16O64)", "r²SCAN+rVV10": 67.3, "r²SCAN": 68.5, "PBEsol": 67.0, "LDA": 66.7}, {"member": "n = 1 (Zr15Hf14Gd2SiO63)", "r²SCAN+rVV10": 71.2, "r²SCAN": 72.0, "PBEsol": 70.6, "LDA": 71.0}, {"member": "n = 2 (Hf13Zr13Gd4Si2O62)", "note": "Its own record lists a doubt. Of two searches for the stress-free polar phase, before any neutral vacancy was added, the less distorted cell was kept, which lay 20% of the way to another phase or variant. The other, at 33%, was 4 meV per formula unit lower in r²SCAN+rVV10.", "r²SCAN+rVV10": 71.6, "r²SCAN": 72.7, "PBEsol": 71.4, "LDA": 71.9}], "agreement": {"margin": 0.3, "all methods": {"on_each_member's_sign": {"agree": 3, "disagree": 0}, "on_each_pair's_order": {"agree": 3, "disagree": 0}}, "r²SCAN against r²SCAN+rVV10": {"on_each_member's_sign": {"agree": 3, "disagree": 0}, "on_each_pair's_order": {"agree": 3, "disagree": 0}, "mean_difference": 1.03, "mean_absolute_difference_as_percent_of_the_mean_size": 1.5, "mean_absolute_difference_in_changes_between_members_as_percent_of_their_mean_size": 9.3}, "PBEsol against r²SCAN+rVV10": {"on_each_member's_sign": {"agree": 3, "disagree": 0}, "on_each_pair's_order": {"agree": 3, "disagree": 0}, "mean_difference": -0.367, "mean_absolute_difference_as_percent_of_the_mean_size": 0.5, "mean_absolute_difference_in_changes_between_members_as_percent_of_their_mean_size": 9.3}, "LDA against r²SCAN+rVV10": {"on_each_member's_sign": {"agree": 3, "disagree": 0}, "on_each_pair's_order": {"agree": 3, "disagree": 0}, "mean_difference": -0.167, "mean_absolute_difference_as_percent_of_the_mean_size": 0.5, "mean_absolute_difference_in_changes_between_members_as_percent_of_their_mean_size": 20.9}}}]}